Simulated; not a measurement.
{"material": "Pd₂Ge on Ga₂AsSb(001)", "family": "semiconductors under one contact", "design": {"semiconductor": "Ga2AsSb", "face": "(001)", "contact": "Pd2Ge"}, "name": "Pd₂Ge on Ga₂AsSb(001)", "semiconductor": "Ga2AsSb", "semiconductor_face": "(001)", "contact": "Pd2Ge", "contact_structure": "Fe₂P type", "contact_space_group": "P-62m", "spin": "none, so any magnetic order is left out", "terminating_element": null, "segregated_element": null, "method": "Periodic cells of alternating semiconductor and contact, each with two interfaces and its own orientation of the contact, which takes the strain. The learned potential PET-MAD chose each cell's endings and arrangement. Our DFT code then relaxed all but the semiconductor's middle in r²SCAN (PAW, 480 eV). A barrier joins r²SCAN's Fermi level to the bulk's HSE06 band edges through the electrostatic potential in that middle, with spin–orbit coupling in the valence edge. It and the interface energy are means of the cell's two interfaces. The interface energy is against the bulk semiconductor and the strained contact, whose strain energy is the learned potential's, at the chemical potentials given, which are in the middle of any range that is left free, and against the pure element for any added atoms. That with no reservoir has each cell at the potentials that favour it least, of those that the two crystals allow with the difference between the two mixed elements held as given. A relaxation has settled once its forces are under 0.12 eV/Å and the next step promises under 0.03 eV, or once they are under 0.35 eV/Å and two steps have gained under 0.03 eV.", "check_against_measurements": {"summary": "The calculated electron barriers were compared with 84 published values, for cleanly laid metals and a few silicides on 16 semiconductors, and their difference between two semiconductors under one contact was 0.42 eV off (root mean square), or 0.38 eV without two partly finished cases. Diamond, SiC, GaN and ZnO were then set aside, as their barriers had been 0.6 to 1.2 eV off in separate checks of changing the contact, and on the other eleven it was 0.30 eV off, against 0.58 eV for predicting none, with barriers that were 0.16 eV too low on average, and nearly 0.4 eV on ZnS, ZnTe and CdTe. The difference between two contacts on one III–V crystal was worse than predicting none, and so was that between two nitrides or other such compounds on Si or Ge. On Ge, counting a later comparison, six of the seven contacts that were calculated under 0.35 eV measure 0.49 to 0.60. The ordered alloys, InAs, GaSb, AlSb, AlP, BP, BAs, BeTe, CdSe, the polar faces of CdS, compound contacts on any of these but Si and Ge, hole barriers, interface energies and the effect of changing the face are unchecked.", "properties": {"electron barrier": {"bar": "missed, with an error in a change of 0.42 eV, against a bar of 0.40 and 1.50 for predicting no change, once two partly finished cases are counted", "least_change_taken_as_resolved": "0.45 eV"}}, "failed": {"a barrier's change between two contacts on one III–V crystal": "an error in a change of 0.22 eV, against a bar of 0.40 and 0.17 for predicting no change", "a barrier's change between two nitrides or other such compounds on Si or Ge": "an error in a change of 0.36 eV, against a bar of 0.40 and 0.26 for predicting no change"}}, "notes": ["arsenic's chemical potential is against its layers as r²SCAN relaxed them, which lie much further apart than in grey arsenic", "every interface is clean and at 0 K; the search lets the outer 3 to 4 Å of each crystal mix, which for a reactive metal can take up most or all of the contact, as that may be only 11 Å thick", "the search is short and can miss the lowest arrangement, and the barriers have no image lowering or band bending", "the k-mesh is shifted to leave out the zone's centre, so states at a band's very edge aren't sampled; a negative barrier means that the Fermi level lies in the band, and its size is rough", "VASP supplied the band edges' small steps from the k-mesh to the true extrema, and the spin–orbit shift", "the two mixed elements' chemical potentials differ as the energies of formation of GaAs and GaSb do, or as nearly as the contact allows", "Ga₂AsSb is an ordered crystal, which stands for the alloy with equal parts", "a parent compound's calculated gap is 0.2 to 0.4 eV too narrow, so this crystal's is probably narrower than the real alloy's"], "caution": "Some of these results are doubtful; see the notes after them.", "electron_barrier_eV": 0.24, "hole_barrier_eV": 0.17, "hse06_band_gap_eV": 0.41, "interface_energy_J_per_m2": 0.4, "interface_energy_with_no_reservoir_J_per_m2": 1.0, "values_are": "means over the cells", "cells_without_a_result": 0, "barrier_standard_error_eV": 0.18, "barrier_standard_error_is": "from the difference between a cell's two interfaces", "chemical_potentials_against_the_elements_eV": {"Ga": -0.2, "As": -0.63, "Sb": -0.2, "Pd": -0.4, "Ge": -0.8}, "cells": [{"contact_face": "(10-10)", "contact_strains_percent": [-1.2, -5.6], "area_angstrom2": 87.2, "formula": "As20Ga47Ge21Pd55Sb20", "electron_barrier_eV": 0.24, "hole_barrier_eV": 0.17, "interface_energy_J_per_m2": 0.4, "rough_electron_barriers_at_the_semiconductors_upper_and_lower_faces_from_the_field_in_its_middle_eV": [0.42, 0.06], "k_mesh": [4, 4, 1], "largest_force_eV_per_angstrom": 0.05, "relaxation_settled": true, "thickest_mixed_layer_angstrom": 1.9, "contact_atoms": 76, "contact_atoms_over_3.6_angstrom_from_the_semiconductors": 41, "structure_from_the_learned_potential": {"lattice_angstrom": [[4.176, 8.351, 0.0], [-8.351, 4.176, 0.0], [-0.028, 2.574, 37.981]], "species": ["Pd", "Pd", "Pd", "Pd", "Ge", "Ge", "Ge", "Ge", "Pd", "Pd", "Pd", "Pd", "Pd", "Pd", "Pd", "Pd", "Ga", "Ga", "Ga", "Ga", "Pd", "Pd", "Ga", "Ga", "Pd", "Sb", "Sb", "Sb", "Sb", "Sb", "Ga", "Ga", "Ga", "Ga", "Ga", "As", "As", "As", "As", "As", "Ga", "Ga", "Ga", "Ga", "Ga", "Sb", "Sb", "Sb", "Sb", "Sb", "Ga", "Ga", "Ga", "Ga", "Ga", "As", "As", "As", "As", "As", "Ga", "Ga", "Ga", "Ga", "Ga", "Sb", "Sb", "Sb", "Sb", "Sb", "Ga", "Ga", "Ga", "Ga", "Ga", "As", "As", "As", "As", "As", "Ga", "Ga", "Ga", "Ga", "Ga", "Sb", "Sb", "Sb", "Sb", "Sb", "Ga", "Ga", "Ga", "Ga", "Ga", "As", "As", "As", "As", "As", "Ga", "Ga", "Ga", "Pd", "Pd", "Pd", "Pd", "Ga", "Pd", "Ga", "Pd", "Pd", "Pd", "Ge", "Ga", "Ge", "Ge", "Ge", "Pd", "Pd", "Ge", "Pd", "Pd", "Pd", "Pd", "Pd", "Pd", "Pd", "Pd", "Pd", "Pd", "Ge", "Ge", "Ge", "Ge", "Pd", "Pd", "Pd", "Pd", "Pd", "Pd", "Pd", "Pd", "Ge", "Ge", "Ge", "Ge", "Pd", "Pd", "Pd", "Pd", "Pd", "Pd", "Pd", "Pd", "Ge", "Ge", "Ge", "Ge", "Pd", "Pd", "Pd", "Pd"], "cartesian_positions_angstrom": [[-0.081, 6.291, -15.142], [3.132, 7.361, -15.054], [-6.329, 4.146, -15.037], [-3.068, 5.135, -14.997], [-1.463, 10.174, -14.774], [0.722, 4.006, -14.754], [-4.489, 9.185, -14.614], [-2.266, 2.89, -14.52], [0.745, 8.992, -14.342], [-2.292, 7.828, -14.176], [-5.475, 6.747, -14.184], [-0.05, 1.687, -14.14], [1.858, 5.662, -13.054], [-4.462, 3.236, -13.001], [-3.361, 11.043, -12.871], [-0.956, 4.663, -12.858], [-0.269, 7.142, -12.826], [2.801, 8.213, -12.775], [-3.484, 5.785, -12.698], [-6.402, 4.881, -12.591], [-4.213, 8.298, -12.171], [-2.028, 2.1, -12.085], [1.6, 3.391, -12.066], [-1.817, 9.296, -11.995], [1.207, 7.726, -10.902], [-4.737, 10.534, -10.527], [-4.073, 2.055, -10.455], [-0.032, 2.091, -10.378], [-0.756, 5.962, -10.303], [-3.666, 6.333, -10.087], [-4.121, 12.477, -8.765], [-4.214, 8.549, -8.717], [-4.164, 4.101, -8.666], [0.033, 8.309, -8.677], [-0.078, 4.036, -8.585], [-6.257, 4.177, -7.33], [2.063, 4.194, -7.315], [2.132, 8.35, -7.313], [-2.126, 4.118, -7.21], [-2.084, 8.427, -7.326], [-2.076, 10.467, -5.903], [-6.262, 6.274, -5.923], [2.086, 6.276, -5.912], [-2.094, 2.035, -5.87], [-2.095, 6.296, -5.92], [-4.176, 2.088, -4.326], [-4.176, 6.264, -4.326], [-4.176, 10.439, -4.326], [0.0, 2.088, -4.326], [0.0, 6.264, -4.326], [-4.176, 4.176, -2.748], [-4.176, 8.351, -2.748], [0.0, 0.0, -2.748], [0.0, 4.176, -2.748], [0.0, 8.351, -2.748], [-6.264, 4.176, -1.374], [2.088, 4.176, -1.374], [2.088, 8.351, -1.374], [-2.088, 4.176, -1.374], [-2.088, 8.351, -1.374], [-2.088, 10.439, 0.0], [-6.264, 6.264, 0.0], [2.088, 6.264, 0.0], [-2.088, 2.088, 0.0], [-2.088, 6.264, 0.0], [-4.176, 2.088, 1.579], [-4.176, 6.264, 1.579], [-4.176, 10.439, 1.579], [0.0, 2.088, 1.579], [0.0, 6.264, 1.579], [-4.176, 4.176, 3.158], [-4.176, 8.351, 3.158], [0.0, 0.0, 3.158], [0.0, 4.176, 3.158], [0.0, 8.351, 3.158], [-6.264, 4.176, 4.531], [2.088, 4.176, 4.531], [2.088, 8.351, 4.531], [-2.088, 4.176, 4.531], [-2.088, 8.351, 4.531], [-2.064, 10.446, 5.905], [-6.257, 6.264, 5.935], [2.076, 6.262, 5.919], [-2.082, 2.088, 5.921], [-2.113, 6.261, 5.902], [-4.157, 10.494, 7.45], [-0.043, 6.282, 7.489], [-0.002, 2.138, 7.518], [0.012, 10.392, 7.52], [-4.164, 6.181, 7.534], [-4.134, 8.376, 8.964], [-0.02, 0.044, 9.084], [0.005, 8.313, 9.149], [-0.105, 4.241, 9.124], [-4.122, 4.068, 9.199], [2.104, 4.308, 10.273], [-2.102, 8.477, 10.515], [2.114, 8.271, 10.463], [-6.326, 4.007, 10.498], [-2.072, 3.991, 10.683], [-5.767, 6.292, 11.19], [-2.798, 6.233, 11.378], [3.032, 6.195, 11.725], [-2.753, 10.447, 12.031], [-7.609, 4.964, 12.696], [1.973, 8.285, 12.898], [-1.328, 7.509, 13.026], [-1.322, 2.258, 13.177], [-4.433, 6.404, 13.232], [-0.12, 9.671, 13.204], [1.047, 5.508, 13.314], [-2.082, 4.626, 13.323], [-5.007, 3.666, 13.329], [-6.801, 7.274, 13.414], [-3.629, 8.715, 13.464], [-7.12, 3.52, 14.701], [-0.748, 5.939, 15.057], [2.419, 6.774, 15.002], [-3.048, 2.512, 15.194], [-1.928, 9.703, 15.088], [-3.946, 4.833, 15.261], [-0.11, 3.515, 15.224], [-5.357, 8.522, 15.27], [-0.772, 0.723, 15.237], [0.384, 8.117, 15.261], [-6.284, 5.781, 15.339], [-2.878, 7.065, 15.377], [-2.041, 4.652, 16.908], [-5.379, 3.464, 16.808], [1.018, 5.631, 16.85], [-4.124, 10.787, 16.697], [-1.363, 2.27, 17.206], [-0.198, 9.62, 17.2], [-6.707, 7.424, 17.257], [-3.457, 8.526, 17.241], [-4.432, 6.077, 17.547], [-7.579, 5.002, 17.696], [-1.177, 7.28, 17.594], [1.987, 8.17, 17.607], [-3.378, 3.14, 18.95], [-2.395, 10.306, 18.932], [-0.167, 4.131, 18.986], [-5.408, 9.349, 18.93], [-2.366, 5.418, 19.28], [-5.569, 4.35, 19.222], [0.769, 6.509, 19.256], [-4.521, 11.673, 19.3], [-3.24, 7.658, 19.561], [-6.24, 6.691, 19.603], [0.024, 8.86, 19.588], [-1.149, 1.526, 19.606], [-4.19, 5.574, 21.323], [-7.399, 4.587, 21.225], [-1.045, 6.694, 21.174], [2.075, 7.772, 21.305], [-4.971, 7.987, 21.328], [0.253, 2.834, 21.227], [-1.932, 9.022, 21.173], [-2.934, 1.876, 21.295], [-1.841, 4.059, 21.386], [-5.163, 2.915, 21.263], [1.269, 5.072, 21.322], [-4.036, 10.253, 21.417]]}, "structure_relaxed_in_r2scan": {"lattice_angstrom": [[4.176, 8.351, 0.0], [-8.351, 4.176, 0.0], [-0.033, 2.525, 37.966]], "species": ["Pd", "Pd", "Pd", "Pd", "Ge", "Ge", "Ge", "Ge", "Pd", "Pd", "Pd", "Pd", "Pd", "Pd", "Pd", "Pd", "Ga", "Ga", "Ga", "Ga", "Pd", "Pd", "Ga", "Ga", "Pd", "Sb", "Sb", "Sb", "Sb", "Sb", "Ga", "Ga", "Ga", "Ga", "Ga", "As", "As", "As", "As", "As", "Ga", "Ga", "Ga", "Ga", "Ga", "Sb", "Sb", "Sb", "Sb", "Sb", "Ga", "Ga", "Ga", "Ga", "Ga", "As", "As", "As", "As", "As", "Ga", "Ga", "Ga", "Ga", "Ga", "Sb", "Sb", "Sb", "Sb", "Sb", "Ga", "Ga", "Ga", "Ga", "Ga", "As", "As", "As", "As", "As", "Ga", "Ga", "Ga", "Ga", "Ga", "Sb", "Sb", "Sb", "Sb", "Sb", "Ga", "Ga", "Ga", "Ga", "Ga", "As", "As", "As", "As", "As", "Ga", "Ga", "Ga", "Pd", "Pd", "Pd", "Pd", "Ga", "Pd", "Ga", "Pd", "Pd", "Pd", "Ge", "Ga", "Ge", "Ge", "Ge", "Pd", "Pd", "Ge", "Pd", "Pd", "Pd", "Pd", "Pd", "Pd", "Pd", "Pd", "Pd", "Pd", "Ge", "Ge", "Ge", "Ge", "Pd", "Pd", "Pd", "Pd", "Pd", "Pd", "Pd", "Pd", "Ge", "Ge", "Ge", "Ge", "Pd", "Pd", "Pd", "Pd", "Pd", "Pd", "Pd", "Pd", "Ge", "Ge", "Ge", "Ge", "Pd", "Pd", "Pd", "Pd"], "cartesian_positions_angstrom": [[-0.074, 6.29, -15.108], [3.158, 7.358, -15.043], [-6.321, 4.134, -15.05], [-3.03, 5.154, -15.003], [-1.393, 10.201, -14.74], [0.713, 4.015, -14.744], [-4.491, 9.194, -14.602], [-2.285, 2.892, -14.504], [0.782, 8.964, -14.29], [-2.283, 7.892, -14.175], [-5.465, 6.742, -14.205], [-0.057, 1.694, -14.153], [1.857, 5.657, -12.99], [-4.409, 3.317, -13.009], [-3.34, 10.956, -12.893], [-0.938, 4.629, -12.851], [-0.289, 7.121, -12.793], [2.856, 8.227, -12.768], [-3.492, 5.8, -12.704], [-6.438, 4.847, -12.644], [-4.232, 8.26, -12.14], [-2.026, 2.101, -12.071], [1.609, 3.331, -12.089], [-1.851, 9.212, -11.933], [1.266, 7.733, -10.897], [-4.735, 10.508, -10.532], [-4.126, 2.033, -10.468], [-0.031, 2.144, -10.364], [-0.741, 6.01, -10.244], [-3.621, 6.328, -10.066], [-4.144, 12.494, -8.785], [-4.226, 8.528, -8.699], [-4.168, 4.078, -8.68], [0.009, 8.331, -8.682], [-0.089, 4.059, -8.56], [-6.271, 4.17, -7.336], [2.057, 4.192, -7.298], [2.12, 8.34, -7.314], [-2.143, 4.114, -7.201], [-2.096, 8.425, -7.31], [-2.08, 10.473, -5.902], [-6.264, 6.263, -5.926], [2.092, 6.275, -5.907], [-2.091, 2.027, -5.874], [-2.101, 6.291, -5.92], [-4.176, 2.088, -4.326], [-4.176, 6.264, -4.326], [-4.176, 10.439, -4.326], [0.0, 2.088, -4.326], [0.0, 6.264, -4.326], [-4.176, 4.176, -2.748], [-4.176, 8.351, -2.748], [0.0, 0.0, -2.748], [0.0, 4.176, -2.748], [0.0, 8.351, -2.748], [-6.264, 4.176, -1.374], [2.088, 4.176, -1.374], [2.088, 8.351, -1.374], [-2.088, 4.176, -1.374], [-2.088, 8.351, -1.374], [-2.088, 10.439, 0.0], [-6.264, 6.264, 0.0], [2.088, 6.264, 0.0], [-2.088, 2.088, 0.0], [-2.088, 6.264, 0.0], [-4.176, 2.088, 1.579], [-4.176, 6.264, 1.579], [-4.176, 10.439, 1.579], [0.0, 2.088, 1.579], [0.0, 6.264, 1.579], [-4.176, 4.176, 3.158], [-4.176, 8.351, 3.158], [0.0, 0.0, 3.158], [0.0, 4.176, 3.158], [0.0, 8.351, 3.158], [-6.264, 4.176, 4.531], [2.088, 4.176, 4.531], [2.088, 8.351, 4.531], [-2.088, 4.176, 4.531], [-2.088, 8.351, 4.531], [-2.065, 10.444, 5.906], [-6.262, 6.266, 5.926], [2.066, 6.259, 5.915], [-2.082, 2.09, 5.922], [-2.112, 6.261, 5.9], [-4.168, 10.503, 7.444], [-0.047, 6.289, 7.481], [-0.001, 2.157, 7.509], [0.013, 10.398, 7.519], [-4.173, 6.187, 7.516], [-4.134, 8.377, 8.956], [-0.021, 0.058, 9.063], [0.008, 8.32, 9.147], [-0.122, 4.258, 9.124], [-4.136, 4.09, 9.183], [2.087, 4.303, 10.282], [-2.098, 8.462, 10.492], [2.124, 8.235, 10.448], [-6.346, 4.031, 10.477], [-2.092, 3.994, 10.649], [-5.721, 6.293, 11.197], [-2.805, 6.223, 11.371], [3.049, 6.191, 11.72], [-2.692, 10.434, 11.985], [-7.574, 4.91, 12.704], [1.991, 8.292, 12.895], [-1.356, 7.532, 13.028], [-1.283, 2.238, 13.205], [-4.405, 6.404, 13.245], [-0.082, 9.68, 13.19], [1.0, 5.536, 13.302], [-2.072, 4.605, 13.31], [-5.005, 3.673, 13.343], [-6.815, 7.283, 13.4], [-3.646, 8.739, 13.419], [-7.116, 3.54, 14.739], [-0.782, 5.963, 15.054], [2.393, 6.811, 15.001], [-3.042, 2.53, 15.223], [-1.933, 9.727, 15.024], [-3.941, 4.853, 15.259], [-0.116, 3.545, 15.214], [-5.393, 8.56, 15.199], [-0.762, 0.742, 15.264], [0.365, 8.137, 15.262], [-6.283, 5.81, 15.333], [-2.897, 7.116, 15.386], [-2.036, 4.634, 16.92], [-5.369, 3.437, 16.811], [1.017, 5.596, 16.854], [-4.13, 10.765, 16.682], [-1.346, 2.261, 17.224], [-0.198, 9.604, 17.207], [-6.682, 7.412, 17.243], [-3.476, 8.518, 17.264], [-4.422, 6.037, 17.556], [-7.557, 4.973, 17.703], [-1.171, 7.27, 17.592], [1.99, 8.138, 17.61], [-3.381, 3.132, 18.947], [-2.384, 10.282, 18.925], [-0.168, 4.096, 18.974], [-5.394, 9.349, 18.927], [-2.366, 5.404, 19.291], [-5.574, 4.34, 19.232], [0.771, 6.492, 19.249], [-4.514, 11.665, 19.309], [-3.235, 7.646, 19.563], [-6.226, 6.693, 19.596], [0.054, 8.847, 19.592], [-1.164, 1.49, 19.605], [-4.189, 5.591, 21.297], [-7.383, 4.58, 21.207], [-1.032, 6.689, 21.136], [2.082, 7.75, 21.326], [-4.965, 7.986, 21.344], [0.233, 2.818, 21.21], [-1.912, 9.023, 21.17], [-2.928, 1.855, 21.321], [-1.857, 4.052, 21.393], [-5.135, 2.921, 21.277], [1.266, 5.052, 21.305], [-4.022, 10.246, 21.412]]}}], "notes_on_the_results": {"notes": ["at electron barriers under 0.19 eV the Fermi level is inside r²SCAN's own conduction band, whose electrons may hold the barrier up", "in its cell the two crystals have mixed, so the interface isn't abrupt: the barrier there is that of the mixed layer found, and not of the contact's own crystal and face, and the interface energy includes the heat of that reaction, as far as this thin cell and short search let it go", "the search could add or remove atoms at the chemical potentials given, as if from a reservoir, and the interface energy includes what that gained; had the two crystals been their only source, with pure elements left over or the alloy's proportions shifted, the same cells would give 1.00 J/m², or less if those elements reacted in turn", "along (001) this ordered alloy is a stack of pure planes, and the search tried only three of each face's four endings, so which parent compound's layer meets the contact, and a surplus of up to a plane, may come from that limit or from only a slight preference"]}, "run_times": ["structure search with the learned potential PET-MAD (163 atoms): 834 s on 16 vCPUs (AMD EPYC).", "r²SCAN relaxation in our DFT code (163 atoms): 244 s on 16 vCPUs (AMD EPYC).", "r²SCAN single point in our DFT code (163 atoms): 955 s on 60 vCPUs (Intel Xeon)."]}